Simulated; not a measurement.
{"formula": "C11H16O2S5", "space_group": "P2_1", "property": "spin–orbit splittings at the band edges", "method": {"name": "r²SCAN with spin–orbit coupling", "program": "dft", "known_error": "In our tests on 11 semiconductors with no atom heavier than tellurium, r²SCAN's split-off energies were typically 5% under the measured ones (in Carrier and Wei, arXiv:cond-mat/0403409), while its gaps are usually too narrow, and its spin splittings have had only one test against measurement (Sakano et al., arXiv:1205.3005)."}, "notes": ["The bands, and so the gap, were made self-consistent with spin–orbit coupling, with no atom moved.", "Coordinates of k are in the reciprocal axes of the conventional cell.", "The remaining notes are on the crystal's structure and ground state.", "In a crystal of molecules, the gap in r²SCAN+rVV10 was typically 35 to 45% narrower than by G₀W₀ in our tests."], "values": {"r²SCAN_gap_without_the_coupling_eV": 2.5, "r²SCAN_gap_with_the_coupling_eV": 2.5, "valence_top_at": "near k = (0.42, 0, 0.42)", "conduction_bottom_at": "zone-boundary point k = (0.5, 0, 0)", "valence_spin_splitting_meV": 6, "conduction_spin_splitting_meV": 0, "conduction_spin_splitting_coefficient_α_eV_Å": "under 0.05"}, "structure": {"cell": {"a": 8.878, "b": 8.186, "c": 10.011, "beta": 96.89}, "sites": [["C", "2a", 0.0707, 0, 0.3465], ["C", "2a", 0.0897, 0.1257, 0.854], ["C", "2a", 0.1331, 0.7349, 0.071], ["C", "2a", 0.1864, 0.6921, 0.6098], ["C", "2a", 0.1893, 0.2808, 0.1781], ["C", "2a", 0.192, 0.1191, 0.3938], ["C", "2a", 0.2106, 0.2504, 0.9035], ["C", "2a", 0.2453, 0.2397, 0.3198], ["C", "2a", 0.2512, 0.6998, 0.9791], ["C", "2a", 0.2782, 0.6913, 0.7471], ["C", "2a", 0.4141, 0.2523, 0.5527], ["H", "2a", 0.0376, 0.1597, 0.7525], ["H", "2a", 0.0322, 0.0179, 0.2401], ["H", "2a", 0.0764, 0.2304, 0.1515], ["H", "2a", 0.079, 0.853, 0.0443], ["H", "2a", 0.1018, 0.7902, 0.6038], ["H", "2a", 0.115, 0.8757, 0.3598], ["H", "2a", 0.141, 0.005, 0.8473], ["H", "2a", 0.1633, 0.373, 0.9108], ["H", "2a", 0.1884, 0.7421, 0.175], ["H", "2a", 0.1826, 0.4128, 0.1636], ["H", "2a", 0.262, 0.7145, 0.533], ["H", "2a", 0.2946, 0.2574, 0.832], ["H", "2a", 0.3115, 0.5849, 1.0062], ["H", "2a", 0.3352, 0.7989, 0.9885], ["H", "2a", 0.3541, 0.5848, 0.759], ["H", "2a", 0.3493, 0.8017, 0.7587], ["O", "2a", 0.0244, 0.6066, 0.059], ["O", "2a", 0.1765, 0.6911, 0.8457], ["S", "2a", 0.0923, 0.5017, 0.5585], ["S", "2a", 0.2819, 0.099, 0.5566], ["S", "2a", 0.3171, 0.1977, 0.0641], ["S", "2a", 0.3954, 0.3526, 0.3997], ["S", "2a", 0.459, 0.7992, 0.318]], "relaxed_in": "r²SCAN+rVV10", "starting_structure": "a measured one from the Crystallography Open Database"}, "ground_state": {"method": "r²SCAN+rVV10", "program": "dft", "energy_above_hull_meV_per_atom": 176, "magnetic_order": "none"}, "notes_on_the_results": {"notes": ["Without the coupling, neither edge is a threefold level that lies clear of the other bands, so no split-off energy is given.", "Spins at the valence edge: the band's two branches lie 5.6 meV apart. The edge lies 0.084 Å⁻¹ from the zone-boundary point k = (0.5, 0, −0.5), where time reversal makes them meet, and 4.4 meV higher than the band there. The mean of the two branches is higher at the edge too, and without the coupling the edge already lies 0.08 Å⁻¹ from that point. So it has been moved by something besides the splitting, and no linear coefficient describes it. Close to that point the band's branches part by 2αk, with α of 0.09 eV Å roughly along [1 0 1] and next to nothing across it, which doesn't count as the edge's.", "Spins at the conduction edge: the band's two branches lie within 1 meV of each other. Near the zone-boundary point k = (0.5, 0, 0) they have no splitting that is linear in k, or one with a coefficient under 0.05 eV Å.", "The remaining notes are on the crystal's structure and ground state.", "Its volume ends 6% smaller than in the measured structure from which it began. The calculation leaves out thermal and zero-point expansion."]}, "run_times": {"this_property": ["r²SCAN single point, 2 runs (68 atoms): 8 s (18 k-points) and 19 s (54 k-points) on 16 vCPUs (AMD EPYC).", "r²SCAN single point with band energies, 4 runs (68 atoms, 18 k-points): from 31 s (bands at 20 k-points) to 70 s (bands at 37 k-points) on 16 vCPUs (Intel Xeon), summing to 3.0 min.", "r²SCAN+SOC single point with band energies (68 atoms, 18 k-points, with a search for the band edges over many further k-points): 2.1 min on 16 vCPUs (AMD EPYC).", "Together these used 87 vCPU-minutes."]}}